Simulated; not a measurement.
{"film": "amorphous Ga–Zn oxide (Ga:Zn = 2:1)", "defect": "one F in place of an O", "series": "F atoms in place of O in amorphous Ga–Zn oxide (Ga:Zn = 2:1), from site to site", "method": "Plane-wave PAW DFT in our DFT code, at the one k-point (¼, ¼, ¼) and at the film's own fixed lattice. r²SCAN found the structures, with the middle of a smooth cutoff at 330 eV in the searches and then at 540 eV. HSE06, DD-PBE0 and HISS are single points at those structures, at 510 eV. DD-PBE0 has 1/ε∞ = 0.313 of exact exchange, by the film's calculated ε∞, and HISS is a double range-separated hybrid. An even number of electrons was relaxed without spin, and then tested for a lower magnetic state in r²SCAN, but not in the hybrids. \"HSE06, relaxed\" is no single point, but has each structure converged again in HSE06. At each charge DFT relaxed starting structures about the site. Where a first round of those gave a form of the wanted sort, with an even number of electrons, a learned potential proposed more. The lowest form of that sort was taken, which needn't be the lowest in the cell. Where hops were searched, it then settled, step by step, into any lower minimum that it reaches with its charge kept, either over less than 0.2 eV or, if that minimum is no hop away, by a way no higher than its lowest hop. The film wasn't annealed about it. At +1 it's the ion F⁻ at the chosen O's site, or within 2.5 Å of it. At −1, r²SCAN searched for a form that traps two further electrons on metals, of which one lies within 4.2 Å of that site or of the ion. Where there is none, or the level (+1/−1) lies over the conduction edge, it's a shallow donor as far as this search shows, and any such trap is at most metastable. Its starts had the ion at or beside its site, so that form and level are for an ion that has had no time to diffuse away. Parting into a neutral vacancy and a distant ion is often lower, and is estimated apart, where both were calculated. That adds the vacancy's formation energy to that of the added ion that is its cell's lowest in r²SCAN, with no interaction or barrier. Charge 0 wasn't searched, since all three traps of one electron that we tested gave it to the band in a larger cell. A formation energy has the Fermi level at the same method's conduction edge, counts F from ½F₂ and O from ½O₂ at rest, and has Kumagai and Oba's correction for a charge's images. A level (q/q′) is the Fermi level at which those charges' lowest forms tie. Unless they say otherwise, levels are counted from the same method's conduction edge in the perfect cell, with its atoms at rest, so a positive one is in the band. The valence edge is that cell's highest filled level, and a level under it means that the holes would rather be in the band. Two charges' forms may lie at different places, and what is calculated from both then includes the energy of that move. The edges are from a 2×2×2 mesh through Γ. Electrons that spread over more than a quarter of the atoms are the band's, and give no value. Atoms' charges and spins, lengths and harmonic wavenumbers are r²SCAN's, the last with all but the defect's own atoms held. A free energy adds the ideal gases, those atoms' modes and an O₂'s spin states, less the chosen O's three modes for each O of the film that those atoms include or replace, and no other change in the film's vibrations or edges. To see whether the glass itself had relaxed, each of r²SCAN's forms was undone and relaxed, which can miss a gain. A form one hop away wasn't, and may include one. It's the end of a hop that was recorded, and others may end lower. In, Ga and Zn count as bonded to O, F or N within 2.65, 2.35 and 2.5 Å, and to Cl within 0.35 more. Two anions are bonded within 2.1 Å, or 2.3 with Cl. A metal's count of O leaves out an added O₂. Its bond to O is broken or made if it passes that length by 0.15 Å on both sides. Coordinates are in Å from the middle of the defect's anions, or from the O that has most of a lone hole, as are a form's distances to the chosen site and to other forms. The film's change leaves out any atom that is added or taken out, with its bonds.", "film's_making": "The film is modelled by 8 cubic, periodic and stoichiometric cells of 168 atoms, with no surface and no hydrogen of their own. A learned potential cooled each from a melt, at 10 K/ps from 1,900 to 700 K, at no pressure. r²SCAN relaxed the cells to zero pressure, though a cube keeps a shear stress of about 1 GPa, and aged them: it put a vacancy (neutral, and +2) or a proton at each O, or a hydride beside each metal atom, relaxed, undid that and relaxed again, and kept any form that was over 0.04 eV lower with no O–O or metal–metal bond. A wider search can still find lower ones. A sputtered or ALD film isn't made so, and its structure may differ.", "known_errors": "At 30 sites of ten such defects in three compositions, r²SCAN's search was repeated with up to twice the starts and other random shakes. Of their 55 forms, 51 kept their energy within 0.05 eV. The other four differed by 0.3 to 0.5 eV (20 to 35% of r²SCAN's mean gap), two each way, so a search can miss a lower form. The two that fell were among the five traps beside F or Cl, so the level (+1/−1) may well be too high, there by 0.15 eV. In cells four times as large, relaxed again in r²SCAN at the lower cutoff and with no new search, 55 formation energies moved by 0.13 eV, and 39 levels by 0.12 (root mean squares; both about 9% of that gap). Those of charged added O, of two holes and of two trapped electrons moved by up to 0.5. At the same structures, 16 r²SCAN levels differed in VASP by 0.04 eV, and 47 formation energies by 0.08 (root mean squares; 3 and 6% of that gap). From each method's conduction edge, 27 two-electron levels of added O, and of N, F or Cl in an O's place, lay on average 0.60 eV higher in r²SCAN than in the RPA with G₀W₀'s edge, and 0.42 higher in HSE06 (20 and 14% of G₀W₀'s gap). DD-PBE0's and HISS's differed from the RPA's by 2 and 4% of it (root mean squares).", "lab_check": "No energy or level of this defect in an amorphous film was compared with a measurement, so those and their trends with composition are unchecked. In crystals, the enthalpies of making ZnF₂ and GaF₃ from their metals' oxides and F₂, with O₂ given off, were compared with measured ones, at 298 K and with r²SCAN's harmonic modes. HSE06's were 2.5% off (0.05 eV for each F; a root mean square), within our bar of 0.2 eV, r²SCAN's and DD-PBE0's 3%, and HISS's 6%. In crystalline In₂O₃ and ZnO, r²SCAN's search found no form that traps further electrons. That agrees with measured films of In₂O₃ and (Mg,Zn)O, in which F is a shallow donor, though most of their F gives no carrier. HSE06's gap of amorphous InGaZnO₄ is 21% under measured ones, and DD-PBE0's and HISS's are 8 to 9% over.", "cell": {"atoms": "Ga48 Zn24 O96", "side_Å": 12.77, "film's_density_g/cm³": 5.08}, "site": "cell 2, site 156 (Ga3), an O that was chosen at random, apart from its cell's others", "that_O_in_the_perfect_film": {"its_metals_(and_how_many_O_each_has)": "Ga at 1.86 Å (4 O), Ga at 1.92 Å (5 O), Ga at 2.02 Å (5 O)", "Bader_charge_e": -1.31, "electron's_potential_energy_over_the_mean_at_O_eV": 0.11, "atoms_within_3.5_Å_of_it_xyz": "O 0.00 0.00 0.00; Ga 0.93 -0.51 1.54; Ga -1.83 -0.54 -0.23; Ga 0.78 -1.26 -1.38; O -0.92 -2.11 -0.99; O 2.51 -0.49 -0.91; O -0.48 -1.04 2.60; Zn 0.17 2.98 0.00; O -2.48 0.32 -1.75; O -2.82 0.52 1.06; O 1.37 2.34 -1.53; O 2.10 -1.88 1.39; O 1.91 0.86 2.37; O -0.60 2.45 1.96; O 0.82 -0.47 -3.07; Ga 2.82 1.17 -1.53; O -1.74 2.97 -0.54"}, "cell's_gap_eV": {"r²SCAN": 1.55, "HSE06": 2.74, "DD-PBE0": 4.08, "HISS": 3.7, "HSE06, relaxed": 2.79}, "calculated_static_permittivity_in_the_correction": 10.4, "charges": [{"charge": "+1", "starting_structures": "24", "it_is": "a fluoride ion", "its_anions": [{"atom": "F", "its_metals_(and_how_many_O_each_has)": "Ga at 1.98 Å (4 O), Ga at 1.98 Å (4 O)", "Bader_charge_e": -0.79}], "from_the_chosen_site_Å": 0.59, "film's_change": {"furthest_move": "O by 0.58 Å", "move_over_0.5_Å": "1 O"}, "atoms_within_3.5_Å_xyz": "F 0.00 0.00 0.00; Ga -1.69 -0.94 -0.44; Ga 1.32 -0.93 1.15; O -0.44 -2.35 -1.00; O -0.15 -1.43 2.19; O 2.36 -0.76 -0.85; Zn 0.40 2.69 -0.26; O -2.61 0.14 0.83; Ga 1.16 -1.86 -1.82; O -0.41 2.23 1.78; O -2.18 -0.11 -2.01; O 2.16 0.46 2.06; O -1.49 2.57 -0.82; O 1.56 1.97 -1.79; Ga -1.96 1.38 2.09; Ga 1.26 2.03 2.49", "its_own_atoms'_wavenumbers_cm⁻¹": [366, 321, 252], "formation_energy_eV": {"r²SCAN": -0.6, "HSE06": -0.28, "DD-PBE0": 0.25, "HISS": 0.08, "HSE06, relaxed": -0.25}, "of_which_the_images'_correction_in_r²SCAN_eV": 0.15, "to_add_for_a_free_energy_eV": {"against": "1 bar of F₂ and 0.2 bar of O₂", "100 °C": -0.06}}, {"charge": "−1", "starting_structures": "44, of which 25 shared their charge with a band, or had no bond to hold it", "it_is": "a fluoride ion, with two electrons trapped near it", "its_anions": [{"atom": "F", "its_metals_(and_how_many_O_each_has)": "Ga at 1.95 Å (3 O), Ga at 2.03 Å (4 O)", "Bader_charge_e": -0.8}], "trapped_electrons": {"of_the_highest_filled_level": "Ga with 3 O has 21% (and gains 0.65 e), Ga with 3 O has 18% (and gains 0.52 e)", "closest_of_those_metals": "Ga–Ga at 2.40 Å, against 3.33 in the perfect film"}, "from_the_chosen_site_Å": 0.48, "film's_change": {"furthest_move": "O by 1.62 Å", "move_over_0.5_Å": "2 O and 1 Ga", "bonds_broken": "2 Ga–O and 1 Zn–O", "bonds_made": "2 Ga–O and 1 Zn–O"}, "atoms_within_3.5_Å_xyz": "F 0.00 0.00 0.00; Ga 1.17 -0.89 1.29; Ga -1.82 -0.80 -0.39; O -0.61 -2.24 -1.03; O 2.34 -0.72 -1.03; O -2.51 0.32 0.97; O -0.27 -1.43 2.29; Ga 1.00 -1.76 -1.83; Zn 0.20 2.87 -0.47; O 2.11 0.51 2.00; Ga -1.44 1.39 2.20; O -2.36 0.03 -1.96; O 1.37 2.04 -1.92; Ga 0.89 1.92 2.45; O -1.68 2.68 -0.81; O 2.27 -2.28 1.06; Ga 2.78 0.83 -1.87; O 1.59 2.94 0.89", "its_own_atoms'_wavenumbers_cm⁻¹": [358, 306, 254], "trapped_electrons'_Kohn–Sham_level_from_the_conduction_edge_eV": {"r²SCAN": -0.98, "HSE06": -1.75, "DD-PBE0": -2.94, "HISS": -2.39, "HSE06, relaxed": -1.78}, "formation_energy_eV": {"r²SCAN": 0.0, "HSE06": -0.21, "DD-PBE0": -0.75, "HISS": -0.5, "HSE06, relaxed": -0.24}, "of_which_the_images'_correction_in_r²SCAN_eV": 0.1, "to_add_for_a_free_energy_eV": {"against": "1 bar of F₂ and 0.2 bar of O₂", "100 °C": -0.06}}], "between_the_charges'_forms_in_r²SCAN_Å": {"+1 and −1": 0.2}, "levels_from_the_conduction_edge_eV": {"(+1/−1)": {"r²SCAN": 0.3, "HSE06": 0.03, "DD-PBE0": -0.5, "HISS": -0.29, "HSE06, relaxed": 0.01}}, "stablest_of_these_charges_at_the_conduction_edge,_before_any_hop": {"r²SCAN": "+1", "HSE06": "+1", "DD-PBE0": "−1", "HISS": "−1", "HSE06, relaxed": "+1"}, "those_methods_agree_on_it": false, "formation_energy_of_this_site's_bare_vacancy,_before_any_settling_elsewhere,_by_charge_eV": {"+2": {"r²SCAN": 4.09, "HSE06": 4.48, "DD-PBE0": 5.68, "HISS": 5.55, "HSE06, relaxed": 4.53}, "0": {"r²SCAN": 4.27, "HSE06": 4.09, "DD-PBE0": 4.22, "HISS": 4.5, "HSE06, relaxed": 4.08}}, "energy_of_filling_it_from_½F₂,_with_electrons_at_the_conduction_edge_eV": {"from charge 0 to +1": {"r²SCAN": -4.87, "HSE06": -4.37, "DD-PBE0": -3.96, "HISS": -4.42, "HSE06, relaxed": -4.34}, "from charge +2 to +1": {"r²SCAN": -4.69, "HSE06": -4.76, "DD-PBE0": -5.43, "HISS": -5.46, "HSE06, relaxed": -4.78}}, "if_it_parts_into_that_vacancy_and_a_distant_ion": {"added_ions_compared_in_this_cell": 2, "formation_energy_of_the_lowest_at_−1_eV": {"r²SCAN": -3.78, "HSE06": -3.76, "DD-PBE0": -4.36, "HISS": -4.27, "HSE06, relaxed": -3.79}, "its_sum_with_the_neutral_vacancy's_eV": {"r²SCAN": 0.49, "HSE06": 0.33, "DD-PBE0": -0.14, "HISS": 0.24, "HSE06, relaxed": 0.29}, "that_sum_over_the_searched_form_at_−1_eV": {"r²SCAN": 0.49, "HSE06": 0.54, "DD-PBE0": 0.6, "HISS": 0.73, "HSE06, relaxed": 0.53}, "level_(+1/−1)_with_that_sum,_from_the_conduction_edge_eV": {"r²SCAN": 0.55, "HSE06": 0.3, "DD-PBE0": -0.2, "HISS": 0.08, "HSE06, relaxed": 0.27}}, "notes": ["In r²SCAN, HSE06 and relaxed HSE06 it's a shallow donor here, unless the ion can leave its site behind, and this form at −1 is at most metastable."], "note_on_the_runs": "A run of rough relaxations has up to four, with the time of all and the steps of the longest.", "run_times": ["rough r²SCAN relaxations of a search, in our DFT code, 30 runs (168 atoms): 57 to 1,582 s each on 4 vCPUs (AMD EPYC, Intel Xeon).", "relaxations with a learned potential, and not DFT (168 atoms): 7 s on one shared H100.", "r²SCAN relaxation and single point, in our DFT code, 3 runs (168 atoms): 152 to 349 s each on 8 vCPUs (AMD EPYC, Intel Xeon).", "single points in HSE06, DD-PBE0, HISS, with the search for lower states, in our DFT code, 2 runs (168 atoms): 38 to 41 s each on one H100.", "HSE06 relaxation and single point, in our DFT code, 2 runs (168 atoms): 21 to 24 s each on one H100.", "r²SCAN force constants by finite differences, in our DFT code, 3 runs (168 atoms): 369 to 546 s each on 8 vCPUs (Intel Xeon).", "the molecule F₂ in each method, with its modes, in our DFT code (2 atoms): 292 s on 8 vCPUs (AMD EPYC).", "the molecule O₂ in each method, in our DFT code (2 atoms): 43 s on one H200.", "single points in HSE06, DD-PBE0, HISS, with the search for lower states, in our DFT code (168 atoms): 1,977 s on 16 vCPUs (Intel Xeon).", "HSE06 relaxation and single point, in our DFT code (168 atoms): 327 s on 16 vCPUs (AMD EPYC).", "single points in r²SCAN, HSE06, DD-PBE0, HISS, with the search for lower states, in our DFT code (168 atoms): 2,506 s on 32 vCPUs (AMD EPYC).", "single points in HSE06, with the search for lower states, in our DFT code (168 atoms): 42 s on one H100."]}